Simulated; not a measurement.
{"formula": "Y3PtAl3Sn2", "space_group": "P-62m", "property": "plasma frequency and Fermi velocity", "method": {"name": "r²SCAN", "program": "The DFT code and BoltzTraP2 26.3.1", "known_error": "In our tests on 28 metals, its plasma frequencies missed the measured ones by 13% in the median and were mostly too high, most of all in the magnets Fe and FeSn, at 1.7 and 2.6 times the measured."}, "notes": ["BoltzTraP2 interpolated the bands from 96 irreducible k-points. The sums over the Fermi surface are at 300 K, without spin–orbit coupling. The plasma frequency is Drude's, unscreened. All electrons are taken to have one mean free path λ, which isn't calculated. Correlations that make electrons heavier are left out."], "values": {"plasma_frequency_eV": 3.24, "rms_fermi_velocity_1e5_m_per_s": 4.5, "resistivity_times_mean_free_path_1e-16_ohm_m2": 23.2, "lowest_plasma_frequency_eV": 2.72, "highest_plasma_frequency_eV": 3.48, "resistivity_times_mean_free_path_along_best_axis_1e-16_ohm_m2": 20.2, "resistivity_times_mean_free_path_along_worst_axis_1e-16_ohm_m2": 33.1}, "structure": {"cell": {"a": 7.249, "c": 4.333}, "sites": [["Y", "3f", 0.3995, 0, 0], ["Pt", "1a", 0, 0, 0], ["Al", "3g", 0.7791, 0, 0.5], ["Sn", "2d", "1/3", "2/3", 0.5]], "relaxed_in": "r²SCAN", "starting_structure": "a calculated one from the Alexandria database"}, "ground_state": {"method": "r²SCAN", "program": "dft", "energy_above_hull_meV_per_atom": 48, "magnetic_order": "none"}, "notes_on_the_results": {"notes": ["The plasma frequency is 3.48 eV in the ab plane and 2.72 along c, with a root mean square of 3.24. On their own k-mesh, these sums have 0.44 states per eV and atom at the Fermi level.", "The resistivity times λ is 20.2 × 10⁻¹⁶ Ω m² in the ab plane and 33.1 along c, with a harmonic mean of 23.2."]}, "run_times": {"this_property": ["r²SCAN single point with band energies, 2 runs (9 atoms, 324 k-points): 21 s (bands at 48 k-points) and 27 s (bands at 96 k-points) on 4 vCPUs (AMD EPYC).", "r²SCAN single point with band energies (9 atoms, 324 k-points, bands at 320 k-points): 17 s on 16 vCPUs (AMD EPYC).", "BoltzTraP2, band interpolation and Boltzmann transport, 2 runs (9 atoms, 3 bands): 4 s (48 irreducible k-points) and 4 s (96 irreducible k-points) on 4 vCPUs (AMD EPYC).", "Together these used 8.3 vCPU-minutes."]}}